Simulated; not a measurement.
{"formula": "Li2SiO3", "space_group": "Cmc2_1", "property": "electric field gradients and quadrupole couplings", "method": {"name": "r²SCAN", "program": "dft", "known_error": "In our tests on 74 crystals, 83 quadrupole couplings of various elements lay typically 10% from the measured ones, and within 25% four times in five, though small ones can be far off."}, "notes": ["The gradients are for atoms at rest. Vzz is the tensor's principal value of largest size. A coupling is the size of eQVzz/h, for the isotope's tabulated quadrupole moment Q (Stone, IAEA, INDC(NDS)-0833, 2021). A site's number counts its element's sites in the structure's order.", "The remaining notes are on the crystal's structure and ground state.", "The gap in r²SCAN is typically 20 to 30% too narrow, by our tests."], "structure": {"cell": {"a": 9.353, "b": 5.364, "c": 4.665}, "sites": [["Li", "8b", 0.1741, 0.1562, 0], ["Si", "4a", 0, 0.3281, 0.4959], ["O", "4a", 0, 0.3845, 0.8503], ["O", "8b", 0.1452, 0.1901, 0.4128]], "relaxed_in": "r²SCAN", "starting_structure": "a measured one from the Crystallography Open Database"}, "values": {"sites": {"Li": {"Vzz_1e21_V_per_m2": 0.182, "asymmetry": 0.55, "Vzz_axis": "at 71° to its shortest bond (to O)", "isotope": "7Li", "quadrupole_coupling_size_MHz": 0.176, "highest_NQR_line_MHz": 0.092}, "Si": {"Vzz_1e21_V_per_m2": -4.65, "asymmetry": 0.68}, "O1": {"Vzz_1e21_V_per_m2": 6.96, "asymmetry": 0.67, "isotope": "17O", "quadrupole_coupling_size_MHz": 4.31, "highest_NQR_line_MHz": 1.2}, "O2": {"Vzz_1e21_V_per_m2": 4.43, "asymmetry": 0.08, "isotope": "17O", "quadrupole_coupling_size_MHz": 2.74, "highest_NQR_line_MHz": 0.822}}}, "ground_state": {"method": "r²SCAN", "program": "dft", "energy_above_hull_meV_per_atom": 0, "magnetic_order": "none"}, "run_times": {"this_property": ["r²SCAN single point with electric field gradients (12 atoms, 336 k-points): 7 s on 4 vCPUs (AMD EPYC)."]}}